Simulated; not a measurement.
{"formula": "Mn2CoPtN", "space_group": "P4/mmm", "property": "plasma frequency and Fermi velocity", "method": {"name": "r²SCAN", "program": "The DFT code and BoltzTraP2 26.3.1", "known_error": "In our tests on 28 metals, its plasma frequencies missed the measured ones by 13% in the median and were mostly too high, most of all in the magnets Fe and FeSn, at 1.7 and 2.6 times the measured."}, "notes": ["BoltzTraP2 interpolated the bands from 729 irreducible k-points. The sums over the Fermi surface are at 300 K, without spin–orbit coupling, averaged over magnetic domains. The plasma frequency is Drude's, unscreened. All electrons are taken to have one mean free path λ, which isn't calculated. Correlations that make electrons heavier are left out.", "These are the figures of the magnetic order that is given, and can change much with that order.", "The remaining notes are on the crystal's structure and ground state.", "r²SCAN can give a metal moments that are too large, or that the real one lacks, and can choose the wrong order.", "r²SCAN's large moments on Mn made several metals' volumes over 5% too large in our tests.", "r²SCAN puts the magnetic metals Cr, Fe and Co too low in energy beside many of their compounds, so this crystal's energy above the hull may be too high."], "caution": "The crystal's structure or ground state is in some doubt; see the notes after the results.", "values": {"plasma_frequency_eV": 2.3, "rms_fermi_velocity_1e5_m_per_s": 2.51, "resistivity_times_mean_free_path_1e-16_ohm_m2": 25.7, "lowest_plasma_frequency_eV": 2.2, "highest_plasma_frequency_eV": 2.5, "resistivity_times_mean_free_path_along_best_axis_1e-16_ohm_m2": 21.1, "resistivity_times_mean_free_path_along_worst_axis_1e-16_ohm_m2": 28.8}, "structure": {"cell": {"a": 4.027, "c": 3.701}, "sites": [["Mn", "2e", 0, 0.5, 0.5], ["Co", "1a", 0, 0, 0], ["Pt", "1c", 0.5, 0.5, 0], ["N", "1b", 0, 0, 0.5]], "relaxed_in": "r²SCAN", "starting_structure": "a calculated one from the Alexandria database"}, "ground_state": {"method": "r²SCAN", "program": "dft", "energy_above_hull_meV_per_atom": 65, "magnetic_order": "antiferromagnetic"}, "notes_on_the_results": {"notes": ["The plasma frequency is 2.20 eV in the ab plane and 2.50 along c, with a root mean square of 2.30. On their own k-mesh, these sums have 0.39 states per eV and atom at the Fermi level.", "The resistivity times λ is 28.8 × 10⁻¹⁶ Ω m² in the ab plane and 21.1 along c, with a harmonic mean of 25.7.", "The remaining notes are on the crystal's structure and ground state.", "In its magnetic order, a distortion strains the crystal by up to 0.2% and shifts atoms by up to 0.10 Å, which is averaged out in the structure that is given."]}, "run_times": {"this_property": ["r²SCAN single point with band energies, 6 runs (10 atoms, 720 k-points, spin-polarised): from 16 s (bands at 116 k-points) to 47 s (bands at 320 k-points) on 16 vCPUs (AMD EPYC), summing to 3.3 min.", "BoltzTraP2, band interpolation and Boltzmann transport, 3 runs (10 atoms, 10 bands): from 4 s (116 irreducible k-points) to 6 s (729 irreducible k-points) on 4 vCPUs (AMD EPYC), summing to 14 s.", "Together these used 54 vCPU-minutes."]}}